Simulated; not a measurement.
{"formula": "Pd2AuAl2", "space_group": "P4/mbm", "property": "Bader charges", "method": {"name": "r²SCAN, with Bader's analysis of the density", "program": "our DFT code", "known_error": "In our tests on over 100 crystals, our DFT code's and VASP's mean charges of an element differed by 0.01 e in the median, and by about 0.3 e at most, in perchlorates, where our DFT code's match a calculation with all the electrons."}, "notes": ["A Bader charge is not an oxidation state: in a salt it's usually smaller, and in an alloy it also counts how the atoms share the space.", "Our own script averages the atoms' charges, and gives any maximum of the density on a bond between two like atoms of a non-metal or metalloid to those atoms.", "Electrons between the atoms, as in an electride, count as an atom's unless the density has a maximum there.", "The values leave out spin–orbit coupling."], "structure": {"cell": {"a": 7.151, "c": 2.965}, "sites": [["Pd", "4g", 0.1484, 0.6484, 0], ["Au", "2b", 0, 0, 0.5], ["Al", "4h", 0.3551, 0.8551, 0.5]], "relaxed_in": "r²SCAN", "starting_structure": "a calculated one from the Alexandria database"}, "values": {"mean_charges_e": {"Pd": -1.5, "Au": -0.72, "Al": 1.86}, "mean_basin_volumes_Å3": {"Pd": 20.9, "Au": 21.4, "Al": 6.3}}, "ground_state": {"method": "r²SCAN", "program": "our DFT code", "energy_above_hull_meV_per_atom": 56, "magnetic_order": "none"}, "run_times": {"this_property": ["Our DFT code, r²SCAN single point with Bader charges (10 atoms, 550 k-points): 26 s on 4 vCPUs (AMD EPYC)."]}}